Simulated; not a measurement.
{"formula": "KLiPuO3", "space_group": "P2_1/m", "property": "orbital make-up of the electronic states", "method": {"name": "r²SCAN+U (U = 1 eV on Pu), with Löwdin's projections of the states", "program": "dft", "known_error": "We haven't tested it with a U on an f shell, and without a U another choice of orbitals often changes a share by 10 to 60% of itself, and typically moves a centre by 0.1 eV, or by 0.3 for an early metal's d and 0.7 for a metal's p."}, "notes": ["The DFT code projects the states on free atoms' orbitals, made orthogonal by Löwdin's method, and our own script averages over energy, so counts and shares are approximate.", "A shell's centre is the mean energy of the middle 80% of its filled states, over all its element's atoms, and its marks are the means around their 10% and 90% points. Its count includes its share of the bonds, so a formally empty shell has one too.", "What a shell has below the lowest energy that is counted, as in the 2s bands of N, O and F, is left out, so its count can be short.", "Energies are from the valence-band top, and states are counted down to −12 eV, or −17 for K 3p. A shell may have gaps between its marks, so its centre is a mean and needn't be a level. Weight in a distant band can pull a mark far out, and the centre too.", "The U lowers the filled states of the shell that it acts on and raises the empty ones, so these figures depend on its size.", "In reality the 5f states of Pu are much changed by spin–orbit coupling and by correlation, which are left out, so their figures are only a rough guide.", "The shares of the highest filled and the lowest empty state are means over any states that are degenerate with them. Those within 0.3 eV can differ, since a flatter band nearby can outweigh that state.", "The rest of the states lies in shells that aren't named, such as most elements' outer s, or in no orbital, as between the atoms. Most metals' empty p shells aren't projected on, so their neighbours' counts and shares take in part of that weight.", "The d shell of Pu is wide enough to take in part of the neighbours' states, so its weight in the filled states can be too high.", "The remaining notes are on the crystal's structure and ground state.", "r²SCAN+U can choose the wrong magnetic order, or give one to a crystal that really has none."], "caution": "The crystal's structure or ground state is in some doubt; see the notes after the results.", "values": {"filled_shells": {"K 3p": {"electrons_per_atom": 6.0, "centre_eV": -13.63, "lower_mark_eV": -13.8, "upper_mark_eV": -13.5}, "Pu 6d": {"electrons_per_atom": 1.4, "centre_eV": -3.66, "lower_mark_eV": -4.4, "upper_mark_eV": -2.4}, "Pu 5f": {"electrons_per_atom": 4.8, "centre_eV": -1.53, "lower_mark_eV": -3.3, "upper_mark_eV": -0.4}, "O 2p": {"electrons_per_atom": 4.9, "centre_eV": -2.9, "lower_mark_eV": -4.1, "upper_mark_eV": -1.7}}, "shares_within_0.3_eV_of_the_valence_band_top_percent": {"Pu 5f": 62, "O 2p": 33, "Pu 6d": 1, "the rest": 3}, "shares_within_0.3_eV_of_the_conduction_band_bottom_percent": {"Pu 5f": 88, "O 2p": 7, "Pu 6d": 3, "the rest": 3}, "shares_of_the_highest_filled_state_percent": {"Pu 5f": 56, "O 2p": 40, "Pu 6d": 1, "the rest": 3}, "shares_of_the_lowest_empty_state_percent": {"Pu 5f": 89, "O 2p": 6, "Pu 6d": 3, "the rest": 3}, "other_spins_edge_below_the_valence_band_top_eV": 1.68, "other_spins_edge_above_the_conduction_band_bottom_eV": 1.21, "top_and_bottom_have_opposite_spins": false}, "structure": {"cell": {"a": 7.442, "b": 3.539, "c": 7.55, "beta": 105.15}, "sites": [["K", "2e", 0.252, 0.25, 0.2979], ["Li", "2e", 0.9066, 0.25, 0.4286], ["Pu", "2e", 0.3367, 0.25, 0.8233], ["O", "2e", 0.0505, 0.25, 0.6743], ["O", "2e", 0.6397, 0.25, 0.3497], ["O", "2e", 0.6468, 0.25, 0.9703]], "relaxed_in": "r²SCAN+U (U = 1 eV on Pu)", "starting_structure": "a calculated one from the Alexandria database"}, "ground_state": {"method": "r²SCAN+U", "program": "dft", "energy_above_hull_meV_per_atom": 48, "magnetic_order": "ferromagnetic", "kind_of_order_is_decided_in_this_method": false}, "notes_on_the_results": {"notes": ["The highest energy at which K 3p holds most of the states is −13.44 eV, and the next band begins 8.80 eV above that.", "The remaining notes are on the crystal's structure and ground state.", "The ground state's moments on plutonium are the spins alone, without the orbital moments that spin–orbit coupling brings. The real moments on plutonium, and their order, may be quite different, or they may vanish.", "The magnetic order is undecided, since the lowest states are too close to rank with confidence.", "The gap depends on the order: in r²SCAN+U and on the same k-points, another state, with opposed spins and no net moment, has a gap that is 0.45 eV wider.", "The electrons with a U may settle in several states, and this is the lowest that a search found in this cell."]}, "run_times": {"this_property": ["r²SCAN+U single point with density of states (12 atoms, 112 k-points, 1,024-point k-mesh for the density of states, spin-polarised): 82 s on 16 vCPUs (Intel Xeon)."]}}